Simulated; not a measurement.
{"formula": "LiZnPO4", "space_group": "Pna2_1", "property": "Seebeck coefficient against doping and temperature", "of": {"carriers": "holes"}, "method": {"name": "Boltzmann equation at a constant relaxation time, on HSE06's bands with spin–orbit coupling, as our own script fitted them to its levels and r²SCAN's", "program": "The DFT code and BoltzTraP2 26.3.1", "known_error": "In our only tests with gaps over 1 eV in r²SCAN, on three oxides and TiCoSb, whose gaps reach 2.2 eV, it fell short of all 14 measured coefficients, typically by a third. Our checks add no k-points between the lines that a note describes, so a value can occasionally be off by several times what they show, above all where many bands cross near an edge, as in a supercell."}, "notes": ["Each mass is that of one parabolic band with as many holes and the same conductivity or Seebeck coefficient.", "The values without an axis are for grains of all orientations side by side.", "While one sign of carrier conducts, the coefficient depends on how the relaxation time changes with energy, and not on its length. The second set of values has scattering in proportion to the density of states, which in doped crystals missed measurements by more, nearly always falling short, and sometimes had the wrong sign.", "Doping only moves the Fermi level in the static crystal's bands, which is crude at 10²¹ per cm³. Phonon drag and polarons are left out, and whether the crystal can be so doped or so heated isn't calculated.", "The remaining notes are on the crystal's structure and ground state.", "The gap in r²SCAN is typically 20 to 30% too narrow, by our tests."], "caution": "Some of these results are doubtful; see the notes after them.", "values": {"net_doping_per_cm3": [1e+18, 1e+19, 1e+20, 1e+21], "seebeck_coefficient_microvolt_per_K": {"300 K": [730, 531, 335, 152], "600 K": [802, 604, 406, 210], "900 K": [840, 641, 443, 246]}, "seebeck_coefficient_with_scattering_by_density_of_states_microvolt_per_K": {"300 K": [668, 470, 275, 104], "600 K": [762, 564, 366, 176], "900 K": [809, 610, 412, 216]}, "seebeck_coefficient_by_axis_microvolt_per_K": {"a": {"300 K": [715, 517, 320, 132], "600 K": [777, 578, 380, 182], "900 K": [812, 614, 416, 217]}, "b": {"300 K": [797, 599, 403, 220], "600 K": [858, 660, 461, 261], "900 K": [884, 686, 487, 288]}, "c": {"300 K": [733, 535, 339, 158], "600 K": [810, 611, 413, 218], "900 K": [844, 646, 448, 250]}}, "conductivity_over_relaxation_time_1e18_per_ohm_m_s": {"300 K": [0.0067, 0.067, 0.66, 5.8], "600 K": [0.0047, 0.047, 0.46, 4.3], "900 K": [0.0034, 0.034, 0.34, 3.2]}, "conductivity_over_relaxation_time_by_axis_1e18_per_ohm_m_s": {"a": {"300 K": [0.012, 0.12, 1.2, 10], "600 K": [0.0073, 0.073, 0.72, 6.4], "900 K": [0.0047, 0.047, 0.47, 4.3]}, "b": {"300 K": [0.0024, 0.024, 0.24, 2.7], "600 K": [0.0028, 0.028, 0.28, 2.9], "900 K": [0.0026, 0.026, 0.26, 2.6]}, "c": {"300 K": [0.0053, 0.053, 0.52, 4.7], "600 K": [0.0039, 0.039, 0.39, 3.6], "900 K": [0.0029, 0.029, 0.29, 2.8]}}, "fermi_level_below_the_valence_band_top_eV": {"300 K": [-0.16, -0.1, -0.04, 0.04], "600 K": [-0.38, -0.26, -0.14, -0.01], "900 K": [-0.62, -0.44, -0.26, -0.07]}, "conductivity_mass_in_electron_masses": {"300 K": [4.2, 4.2, 4.3, 4.8], "600 K": [6.0, 6.0, 6.1, 6.6], "900 K": [8.2, 8.2, 8.3, 8.8]}, "seebeck_mass_in_electron_masses": {"300 K": [6.2, 6.2, 6.2, 6.2], "600 K": [5.5, 5.5, 5.4, 5.2], "900 K": [4.9, 4.9, 4.9, 4.7]}, "highest_power_factor_over_relaxation_time_1e10_W_per_m_K2_s": {"300 K": 14, "600 K": 19, "900 K": 19}, "doping_at_that_power_factor_per_cm3": {"300 K": 9e+20, "600 K": 1e+21, "900 K": 1e+21}, "seebeck_coefficient_at_that_power_factor_microvolt_per_K": {"300 K": 164, "600 K": 210, "900 K": 246}, "gap_of_these_bands_eV": 6.26}, "structure": {"cell": {"a": 10.007, "b": 4.96, "c": 6.652}, "sites": [["Li", "4a", 0.1546, 0.1848, 0], ["Zn", "4a", 0.1551, 0.1851, 0.5004], ["P", "4a", 0.0935, 0.6833, 0.7502], ["O", "4a", 0.0559, 0.2433, 0.2519], ["O", "4a", 0.1143, 0.3749, 0.7492], ["O", "4a", 0.1594, 0.7988, 0.5588], ["O", "4a", 0.1603, 0.8003, 0.94]], "relaxed_in": "r²SCAN", "starting_structure": "a calculated one from the Materials Project"}, "ground_state": {"method": "r²SCAN", "program": "dft", "energy_above_hull_meV_per_atom": 0, "magnetic_order": "none"}, "notes_on_the_results": {"notes": ["The bands are r²SCAN's, corrected by a fit to HSE06's own levels at 38 k-points. Near the edges the fit misses a point that is left out of it by about 3 meV, on average.", "The bands have a gap of 6.26 eV, against a gap of 4.93 eV in r²SCAN with spin–orbit coupling.", "Within 0.3 eV of their top, the valence bands have maxima at Γ (one valley), at Γ (one valley, 0.07 eV lower), at the zone-boundary point k = (0, 0.5, 0) (one valley, 0.07 eV lower), at the zone-boundary point k = (0.5, 0.5, 0.5) (one valley, 0.20 eV lower) and further off at other points. Here k is in the reciprocal axes of the conventional cell. Valleys with a barrier of under 15 meV between them count as one. Where two bands cross, the interpolation can make the crossing look like a valley.", "The sums count the calculated bands' states within 1.2 eV of the band edges, with BoltzTraP2's limit on the Fermi function's argument (fd._FD_XMAX) set to 60. For the second set, our script finds the mean squared velocity at each energy in bins of 0.005 meV, on up to eight randomly shifted k-meshes.", "BoltzTraP2 interpolated the bands from 366 k-points that symmetry leaves distinct, and misses further points near the edges by about 1 meV. The crystal's lattice planes lie up to 10.0 Å apart, so each k-point near a band edge was put on a line of 12 across the zone, at right angles to those planes. As a check, the sums were repeated with lines of half as many, and with a Fourier series that is smoother from one line to the next, each time with other random shifts. That changes the given tables of Seebeck coefficients and conductivities by 1% or less, with a coefficient's size taken as at least 86 μV/K and at most 500.", "The highest power factor is sought among the dopings of 10¹⁷ to 10²¹ per cm³ that give the coefficient the carriers' own sign, and leave the Fermi level within 0.5 eV of the gap. At 600 and 900 K it is still rising at one of those limits."]}, "run_times": {"this_property": ["r²SCAN+SOC single point with band energies, 5 runs (28 atoms, 36 k-points): from 32 s (bands at 30 k-points) to 89 s (bands at 50 k-points) on 16 vCPUs, summing to 5.1 min.", "Gaussian-process model of a hybrid's correction to the bands, 3 runs: 1 to 2 s each on 4 vCPUs (AMD EPYC), summing to 4 s.", "HSE06+SOC single point with band energies, 4 runs (28 atoms, 18 k-points, light settings): from 2.5 min (bands at 6 k-points) to 6.5 min (bands at 9 k-points) on 32 vCPUs (Intel Xeon), summing to 18 min.", "r²SCAN+SOC single point with band energies, 3 runs (28 atoms, 36 k-points): from 1.7 min (bands at 85 k-points) to 2.4 min (bands at 84 k-points) on 16 vCPUs (Intel Xeon), summing to 6.1 min.", "BoltzTraP2, band interpolation and Boltzmann transport, 3 runs (28 atoms, 32 bands): from 51 s (225 irreducible k-points) to 58 s (366 irreducible k-points) on 4 vCPUs (AMD EPYC), summing to 2.7 min.", "BoltzTraP2, band interpolation and search for valleys (28 atoms, 32 bands, 119 irreducible k-points): 3 s on 4 vCPUs (AMD EPYC).", "Together these used 13 vCPU-hours."]}}